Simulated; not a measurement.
{"formula": "Sr3Si4P6", "space_group": "P2_1/m", "property": "refractive index and optical absorption", "method": {"name": "r²SCAN by independent particles, moved to HSE06's gap, without excitons, local fields, phonons or spin–orbit coupling", "program": "dft", "known_error": "In our tests on 54 crystals with direct gaps over 1.2 eV, it missed the refractive index measured below the gap by 3% on average, while Abbe numbers were about a quarter too high, and absorption near the edge was often only half the measured."}, "notes": ["The onsets share the error of HSE06's gap. In our tests on 150 semiconductors to which it gave 1 to 4 eV, HSE06 missed the measured gap by 0.3 eV on average, and was up to about 1 eV too narrow in ionic ones.", "Coordinates of k are in the reciprocal axes of the conventional cell."], "caution": "Some of these results are doubtful; see the notes after them.", "values": {"refractive_index_at_long_wavelengths": 2.92, "electronic_permittivity": 8.51, "refractive_index_at_589_nm": 3.3, "refractive_index_at_589_nm_by_polarisation": {"perpendicular to the ab plane": 3.19, "along b": 3.27, "along a": 3.42}, "birefringence_at_long_wavelengths": 0.158, "birefringence_at_589_nm": 0.229, "abbe_number": null, "onset_of_direct_absorption_at_1_per_μm_eV": 2.19, "onset_above_band_gap_eV": 1.0, "onset_of_direct_absorption_at_10_per_μm_eV": 2.92, "direct_absorption_at_589_nm_per_μm": 0.66, "efficiency_of_an_ideal_solar_cell_0.5_μm_thick_by_direct_absorption_percent": 11.1}, "structure": {"cell": {"a": 7.423, "b": 7.205, "c": 11.153, "beta": 99.62}, "sites": [["Sr", "2e", 0.0025, 0.25, 0.0119], ["Sr", "2e", 0.4143, 0.25, 0.6546], ["Sr", "2e", 0.9087, 0.25, 0.6413], ["Si", "2e", 0.3217, 0.25, 0.3054], ["Si", "2e", 0.8312, 0.25, 0.3061], ["Si", "4f", 0.4765, 0.5773, 0.9067], ["P", "2e", 0.1083, 0.25, 0.428], ["P", "2e", 0.6049, 0.25, 0.4237], ["P", "4f", 0.1957, 0.0011, 0.8151], ["P", "4f", 0.2879, 0.5009, 0.1842]], "relaxed_in": "r²SCAN", "starting_structure": "a guess, made by putting other elements into another crystal's structure, and relaxing or resizing it with learned potentials"}, "ground_state": {"method": "r²SCAN", "program": "dft", "energy_above_hull_meV_per_atom": 3, "magnetic_order": "none"}, "notes_on_the_results": {"notes": ["Every transition is moved up by 0.39 eV, which makes the least direct gap 1.20 eV, as in HSE06. That is also its band gap.", "The transition across r²SCAN's least direct gap, at the zone-boundary point k = (0, 0, 0.5), is forbidden or nearly so: its Kane energy 2|p|²/m is under 0.01 eV. The first transition at that point whose mean Kane energy is 1 eV or more lies 1.54 eV higher.", "Direct absorption that is under 1 per μm, but can still matter in a thick piece, begins at the least direct gap of 1.20 eV.", "Some polarisation reaches 1 per μm at 2.09 eV, and at 2.23 eV all of them do, a spread of 0.13 eV. The first polarisation lies along b and the last nearly perpendicular to the ab plane, 90° apart.", "Up to 8 eV, the mean ε₂, smoothed, has a peak of 15 at 5.3 eV.", "Light of 589 nm lies above the direct gap, so the index there is the real part of a complex one, which we haven't tested and which can change fast with the wavelength. The mean index rises by 0.3089 from 656 to 486 nm, for an Abbe number of 7.4, which doesn't count, since the crystal absorbs at or near those wavelengths.", "Sunlight (AM1.5G) offers 40.2 mA/cm² above the band gap of 1.20 eV, of which a film 500 nm thick on a mirror, with no reflection at its front, absorbs 13.9. With only the radiative loss of a perfect absorber with that gap, a film's efficiency would be 11.1%.", "The remaining notes are on the crystal's structure and ground state.", "At its size, the gap in r²SCAN is typically 20 to 40% too narrow, by our tests, and can be under half the real one."]}, "run_times": {"this_property": ["HSE06 single point with band energies (26 atoms, 24 k-points, bands at 6 k-points): 31 s on 32 vCPUs (AMD EPYC).", "r²SCAN single point with independent-particle optics, 2 runs (26 atoms, 60 k-points): 18 s (1 k-point for the optics, 68 empty bands) and 7.8 min (140 empty bands) on 16 vCPUs (AMD EPYC).", "Together these used 2.4 vCPU-hours."]}}